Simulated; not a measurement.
{"series": "The Si vacancy on W5Si3 (W5Si3 type)", "what_changes": "the face", "about": "These values are gathered from the members' own records, and the series may have further members that aren't given here. A pair of members is compared in the methods that have both. The methods disagree on it if two put it in opposite orders, each by more than any stated margin, and it's otherwise too close to tell if one is within that margin. Signs are counted likewise. A percentage is null where the mean size is within the margin. Agreement between methods doesn't show that they're right.", "quantities": [{"quantity": "its migration barrier in the easiest direction, in eV", "methods_and_checks": ["Plane-wave DFT, on the structures of each member's meta-GGA, which began from a learned potential's search. PBEsol and RPBE are single points. A migration barrier is the highest saddle of the lowest route found on which the defect advances without end, over the lowest form that has the same atoms, which needn't lie on that route. The faces are bare and relaxed, and are ideal cuts unless a note says otherwise. A plane's energy here is the mean of an ideal cut's two sides, so a single face of another plane can be lower. This method missed its lab check. The main method differed from 11 measured barriers of a metal's own adatom, on faces of Al, Cu, Ir, Rh and W, by 22% on average (9 too high), and gave no value for 1 more. Our limit for passing is 20%. Vacancies, formation energies and compounds' faces are unchecked."], "members": [{"member": "(100)"}, {"member": "(101)"}, {"member": "(101), in a rearranged cut"}, {"member": "(110)"}, {"member": "(110), in a rearranged cut"}]}, {"quantity": "its activation energy in the easiest direction, with its effective formation from the bulk at the exact composition, in eV", "methods_and_checks": ["Plane-wave DFT, on the structures of each member's meta-GGA, which began from a learned potential's search. PBEsol and RPBE are single points. A migration barrier is the highest saddle of the lowest route found on which the defect advances without end, over the lowest form that has the same atoms, which needn't lie on that route. The faces are bare and relaxed, and are ideal cuts unless a note says otherwise. A plane's energy here is the mean of an ideal cut's two sides, so a single face of another plane can be lower. This method missed its lab check. The main method differed from 11 measured barriers of a metal's own adatom, on faces of Al, Cu, Ir, Rh and W, by 22% on average (9 too high), and gave no value for 1 more. Our limit for passing is 20%. Vacancies, formation energies and compounds' faces are unchecked."], "members": [{"member": "(100)"}, {"member": "(101)"}, {"member": "(101), in a rearranged cut"}, {"member": "(110)"}, {"member": "(110), in a rearranged cut"}]}]}